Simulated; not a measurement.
{"formula": "Li3Al2CrO6", "space_group": "C2/m", "property": "relaxed structure and formation energy", "method": {"name": "r²SCAN+U (U = 1 eV on Cr)", "program": "dft", "known_error": "On oxides and halides with a U in our tests, it missed measured formation enthalpies by 0.03 eV per atom and volumes by 1% on average. Its competing phases and elements may have used any of our builds. Put on one zero, their energies agreed within 0.13 meV per atom in nine of ten, but about one magnetic run in fifty ended in another state."}, "notes": ["A learned potential took the relaxation's first steps, and DFT finished it. No distortion of lower symmetry was looked for, except any that an order of spins or orbitals brings, so the crystal may be unstable against one.", "The hull is built from a list of measured and predicted phases of these elements, in the same method. Most of those were relaxed by a learned potential and then loosely by DFT, which in a few left the potential's cell as it was.", "The energies of the metals with a U, and of O₂, F₂ and Cl₂, each have a shift that is fitted to measured formation enthalpies.", "A label such as Li1 counts that element's sites, in the structure's order.", "The formation energy is relative to bcc Li, fcc Al, Cr's fitted energy and O₂'s fitted energy.", "Our list of phases has no other structure of this formula, so none was compared.", "The relaxed crystal is itself among the listed phases, one from the Materials Project.", "Its gap is called direct or indirect in the zone of the magnetic cell, which is twice as large as the crystal's primitive cell and folds its bands.", "In our tests on oxides, the gap in r²SCAN with a U missed measured ones by 0.5 eV on average, and was about as often too wide as too narrow.", "r²SCAN+U can choose the wrong magnetic order, or give one to a crystal that really has none."], "structure": {"cell": {"a": 4.916, "b": 8.518, "c": 5.014, "beta": 109.07}, "sites": [["Li", "2a", 0, 0, 0], ["Li", "4g", 0, 0.3327, 0], ["Al", "4h", 0, 0.1667, 0.5], ["Cr", "2d", 0, 0.5, 0.5], ["O", "4i", 0.2282, 0, 0.719], ["O", "8j", 0.2451, 0.3277, 0.718]], "relaxed_in": "r²SCAN+U (U = 1 eV on Cr)", "before_relaxation": {"source": "a calculated one from the Materials Project", "space_group": "C2/m", "cell": {"a": 4.984, "b": 8.63, "c": 5.1, "beta": 109.18}, "sites": [["Li", "2a", 0, 0, 0], ["Li", "4g", 0, 0.3324, 0], ["Al", "4h", 0, 0.1667, 0.5], ["Cr", "2d", 0, 0.5, 0.5], ["O", "4i", 0.2274, 0, 0.7182], ["O", "8j", 0.2461, 0.3271, 0.717]]}}, "values": {"formation_energy_eV_per_atom": -2.826, "energy_above_hull_meV_per_atom": 6, "band_gap_eV": 4.13, "gap_is_direct": false, "least_direct_gap_eV": 4.21, "density_g_per_cm3": 3.73, "volume_Å3_per_atom": 8.27, "magnetic_order": "antiferromagnetic", "kind_of_order_is_decided_in_this_method": true, "net_moment_μB_per_formula_unit": 0.0, "dimensions_of_bonding": 3, "is_polar": false, "nearest_neighbours_Å": {"Al–O": 1.91, "Cr–O": 1.98, "Li–O": 2.07}, "neighbours": {"Li1": "6 O (2 at 2.07 and 4 at 2.14 Å) [LiO₆ octahedron, angles 83 to 97°]", "Li2": "6 O (2 at 2.07 and 4 at 2.14 Å) [LiO₆ octahedron, angles 83 to 97°]", "Al": "6 O (4 at 1.91 and 2 at 1.92 Å) [AlO₆ octahedron, angles 84 to 94°]", "Cr": "6 O (4 at 1.98 and 2 at 1.99 Å) [CrO₆ octahedron, angles 85 to 95°]", "O1": "2 Al at 1.92 Å, 1 Cr at 1.99 Å and 3 Li (1 at 2.07 and 2 at 2.14 Å)", "O2": "2 Al at 1.91 Å, 1 Cr at 1.98 Å and 3 Li (1 at 2.07 and 2 at 2.14 Å)"}, "shortest_distances_of_other_pairs_Å": {"Li–Li": 2.83, "Al–Al": 2.84, "Al–Cr": 2.84, "Li–Al": 2.88, "Li–Cr": 2.88}, "lowest_mixture_of_other_formulas": [{"formula": "LiAlO2", "space_group": "R-3m", "share_of_atoms": 0.667, "formation_energy_eV_per_atom": -3.042, "structure_is_from": "the Materials Project"}, {"formula": "LiCrO2", "space_group": "R-3m", "share_of_atoms": 0.333, "formation_energy_eV_per_atom": -2.41, "structure_is_from": "the Materials Project"}], "energy_above_that_mixture_meV_per_atom": 6}, "notes_on_the_results": {"notes": ["Through its 6 O, each Li shares edges with 6 Li, 4 Al and 2 Cr, and corners with 4 Al and 2 Cr. Through its 6 O, Al shares edges with 6 Li, 3 Al and 3 Cr, and corners with 6 Li. Through its 6 O, Cr shares edges with 6 Li and 6 Al, and corners with 6 Li.", "Occupations of the d shells' natural orbitals, out of 1 for each spin, with U = 1 eV on Cr: Cr, majority 0.99 × 3, 0.31 × 2 and minority 0.25 × 2, 0.09 × 3."]}, "run_times": {"relaxation_and_ground_state": ["r²SCAN+U single point, 10 runs: from 8 s (12 atoms, 100 k-points, light settings) to 23 s (24 atoms, 48 k-points, spin-polarised, light settings) on 4 vCPUs (Intel Xeon), summing to 2.5 min.", "r²SCAN+U single point, 5 runs (spin-polarised): from 7 s (24 atoms, 48 k-points, light settings) to 17 s (24 atoms, 256 k-points) on 16 vCPUs, summing to 53 s.", "r²SCAN+U relaxation (12 atoms, 100 k-points, spin-polarised, 5 steps): 5 s on 16 vCPUs (AMD EPYC).", "r²SCAN+U single point with band energies, 3 runs (24 atoms, 256 k-points, spin-polarised): from 10 s (bands at 28 k-points) to 15 s (bands at 121 k-points) on 16 vCPUs (AMD EPYC), summing to 36 s.", "Together these used 35 vCPU-minutes."]}}